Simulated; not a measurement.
{"formula": "Cu2TeS3", "space_group": "Cc", "property": "second-order optical susceptibility", "method": {"name": "r²SCAN perturbation theory to third order, for the electrons at low frequency with the ions held", "program": "The DFT code, with our own scripts for the figures over directions", "known_error": "In our tests on CdTe, ZnGeP₂, GaAs and ZnO, whose gaps in r²SCAN are under 1.5 eV, the largest entries were 1.2, 1.2, 1.35 and 3.2 times those measured with infrared light (ZnO's by Zu et al., arXiv:2304.14532), and a smaller entry was far rougher."}, "notes": ["The response has local fields but no excitons, and keeps r²SCAN's own gap, which is about 0.9 eV on its k-mesh, though a mesh can miss the band edges.", "d is half of χ⁽²⁾, in Voigt's notation with x along a, y along b and z normal to both. Symmetry, and Kleinman's at low frequency, gives the entries that aren't listed, and all change sign in the inverted crystal.", "A powder's d is Kurtz and Perry's root mean square over orientations, which ignores phase matching. The largest d is a size, without its sign.", "Copper's filled 3d levels lie too high in r²SCAN, which often makes the gap far too narrow, so the electrons' response may be several times too large.", "The values leave out spin–orbit coupling.", "The remaining notes are on the crystal's structure and ground state.", "r²SCAN puts Cu's and Ag's filled d levels too high, so such a compound's gap is typically 0.6 to 1.1 eV too narrow, and can close."], "structure": {"cell": {"a": 6.412, "b": 10.98, "c": 7.232, "beta": 108.11}, "sites": [["Cu", "4a", 0, 0.0588, 0], ["Cu", "4a", 0.0409, 0.2603, 0.5118], ["Te", "4a", 0.0145, 0.3691, 0.975], ["S", "4a", 0.3651, 0.058, 0.04], ["S", "4a", 0.4012, 0.3977, 0.1589], ["S", "4a", 0.4087, 0.281, 0.6783]], "relaxed_in": "r²SCAN", "starting_structure": "a calculated one from the Alexandria database"}, "values": {"powder_d_pm_per_V": 93.0, "largest_d_with_pump_and_harmonic_polarised_alike_pm_per_V": 196, "light_polarised_for_that_d": "at θ = 74° from z and φ = 0° from x", "d_pm_per_V": {"d11": 179, "d12": -69.9, "d32": -46.3, "d31": 38.3, "d13": 36.9, "d33": -0.99}, "refractive_indices_for_light_polarised": {"at θ = 16° from z and φ = 180° from x": 3.152, "along b": 3.534, "at θ = 74° from z and φ = 0° from x": 3.541}, "miller_ratio_pm_per_V": 0.077}, "ground_state": {"method": "r²SCAN", "program": "dft", "energy_above_hull_meV_per_atom": 57, "magnetic_order": "none"}, "notes_on_the_results": {"notes": ["Miller's ratio is the powder's d over the cube of the mean linear susceptibility. The run bounds its own numerical error at 0.63 pm/V in an entry of d."]}, "run_times": {"this_property": ["r²SCAN DFPT Raman tensors and χ⁽²⁾ with their ground state (12 atoms, 4×4×4 k-mesh, 294-point k-mesh for the density and further k-points of its own for the field's response): 4.4 min on 16 vCPUs (AMD EPYC)."]}}